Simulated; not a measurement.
{"formula": "Sr6Co(CN2)2N3", "space_group": "P2_12_12", "property": "band gap", "method": {"name": "HSE06, without phonons or spin–orbit coupling", "program": "dft", "known_error": "In our tests on 44 magnetic insulators of 3d metals, HSE06 missed the measured gap, mostly an edge of absorption, by 0.7 eV on average, and was usually too wide."}, "notes": ["Whether the gap is direct is judged in the zone of the magnetic cell, which is twice as large as the crystal's primitive cell and folds its bands.", "HSE06 can open a false gap in a magnetic chalcogenide, pnictide or intermetallic compound of V, Cr, Fe, Co or Ni that is really a metal, or make a real gap far too wide: in one of our tests three times the measured one.", "The remaining notes are on the crystal's structure and ground state.", "r²SCAN can choose the wrong magnetic order, or give one to a crystal that really has none."], "values": {"band_gap_eV": 2.33, "gap_type": "direct", "least_direct_gap_eV": 2.33}, "structure": {"cell": {"a": 9.853, "b": 14.619, "c": 3.856}, "sites": [["Sr", "4c", 0.0723, 0.3897, 0.4384], ["Sr", "4c", 0.0936, 0.8377, 0.9936], ["Sr", "4c", 0.2453, 0.559, 0.9385], ["Co", "2a", 0, 0, 0.5223], ["C", "4c", 0.2294, 0.2213, 0.6864], ["N", "2b", 0, 0.5, 0.9333], ["N", "4c", 0.136, 0.2498, 0.8688], ["N", "4c", 0.1659, 0.947, 0.5259], ["N", "4c", 0.1687, 0.694, 0.4675]], "relaxed_in": "r²SCAN", "starting_structure": "a calculated one from the Materials Project"}, "ground_state": {"method": "r²SCAN", "program": "dft", "energy_above_hull_meV_per_atom": 0, "band_gap_eV": 1.02, "magnetic_order": "antiferromagnetic"}, "run_times": {"this_property": ["HSE06 single point (64 atoms, 4 k-points, spin-polarised): 95 s on 32 vCPUs (AMD EPYC)."]}}